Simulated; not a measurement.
{"material": "amorphous SiO₂/largely crystalline HfO₂ with an oxide layer of 75% Gd and 25% V", "family": "dipole layers between amorphous silica and largely crystalline hafnia", "design": {"dopant": "V", "codopant": "Gd", "share": 75}, "added_cations_1e14_per_cm2": {"Gd": 5.44, "V": 1.81}, "method": "Learned potentials made this structure. NEP89 quenched the two films, and PET-MAD relaxed them, and then, with every mass set to 25 u, melted the middle of the stack at 5000 K, held it at 3200 K for 4.5 ps, cooled it to 1400 K in 9 ps and then to 100 K, and relaxed it. r²SCAN in VASP at 420 eV (PAW, Γ point, dipole correction) then relaxed it for up to 12 steps, towards 0.12 eV/Å. Atoms tagged 0 stayed where the potentials put them, and those tagged 2 moved as one body. A threshold shift is the vacuum step of a blank, which is the same stack with a layer of HfO₂, less this stack's. The learned potential is poor for open 4f shells, so it melted Y in place of Gd, and only the DFT relaxation tells the two apart. There Gd is trivalent, with its 4f electrons held in the core, so their levels are left out of the gap. Our DFT code has no PAW file of Eu, Gd or Yb with 4f in the core, so VASP calculated these cells. The undoped ones are our DFT code's.", "check_against_measurements": "This method missed its check: for six elements, differences between mean shifts were 0.32 V off, where 0.25 was allowed and predicting no change gives 0.44. That supports a large change's direction, and not its size. The other quantities are unchecked. Measured with Gd alone, in other stacks: about −0.35 V from a cap of unknown dose, though +0.11 V without the gate's silicon overlayer (Caraveo-Frescas et al., Applied Physics Letters, 2012). No measured shift was compared for V.", "limits": "There is no silicon channel, gate metal or fixed charge, and the layer was put at the interface by hand. The potentials have no explicit long-range electrostatics. PET-MAD's energies favour large dipoles more than r²SCAN's do, so it probably exaggerates differences between layers. The slab's free faces can set its gap. The melt's height is fixed by an assumed volume for each oxide, which the added thickness mostly repeats.", "note": "This is one small glass. Its step scatters from glass to glass by 0.6 to 1.2 V, depending on the layer, so only the mean of many is a prediction. A state's shares are of its weight inside VASP's PAW spheres, and another division would give other shares.", "zero_of_the_shifts": "The blank only adds HfO₂ to HfO₂, which should shift nothing, yet its vacuum step lies 0.26 ± 0.05 V from that of the stack with no layer, for an unknown cause. So the zero of these shifts is unsure by about that much, and those from the blank were mostly more negative than the measured ones.", "threshold_shift_of_all_cells_V": {"mean": -0.349, "standard_error": 0.066, "cells": 128, "mean_from_the_stack_with_no_layer": -0.084}, "r2SCAN": {"vacuum_step_hafnia_less_silica_eV": -0.964, "slab_gap_eV": 1.997, "highest_filled_state_shares": {"O": 0.93, "Si": 0.0, "Hf": 0.05, "Gd": 0.02, "V": 0.0}, "lowest_empty_state_shares": {"O": 0.19, "Si": 0.01, "Hf": 0.0, "Gd": 0.0, "V": 0.8}, "threshold_shift_V": -0.405, "largest_force_left_eV_per_angstrom": 0.382, "dopants": {"Gd": {"effective_coordination_number": 5.83, "oxygen_bond_angstrom": 2.3, "share_of_its_oxygens_on_Si": 0.36, "share_of_its_oxygens_on_Hf": 0.68}, "V": {"effective_coordination_number": 4.0, "oxygen_bond_angstrom": 1.737, "share_of_its_oxygens_on_Si": 0.5, "share_of_its_oxygens_on_Hf": 0.25}}, "Si_O_Si_bridges": 41, "oxygens_on_one_Si": 14, "O_O_bonds": 0}, "structure_from_the_learned_potentials": {"cell_angstrom": [10.5, 10.5, 30.0], "elements": "O O Si O O O O Si Si O O Si O O O Si O O Si Si Si O O Si O O O Si O O Si Si O O O O O Si Si O O O Si Si O O Si O O Si O O O O O O O O O Si O Si Si O O O O Si Si O O Si Hf O O O Hf Hf O O O Hf O Hf O Hf Hf O O Hf Hf O O O O Hf O O O O Hf Hf O Hf Hf O O O O O O O O O Hf Hf Hf Hf O O O O O Hf O O Hf O O O O Hf O O O Hf Hf O O O Hf O O O O O O O O Gd Gd V O O Gd O Gd O O V O Gd Gd O O O", "tags": "1000101110101100011011011111001100111011010100010001010111100101000010001122121211112122222221222112121221121122111212221221111111121222112212211111111111111111111111", "positions_angstrom": [[9.876, 3.132, 10.54], [0.514, 7.755, 8.297], [7.578, 5.099, 6.336], [5.448, 2.96, 7.69], [9.778, 0.816, 11.712], [6.96, 9.418, 6.119], [0.244, 6.593, 14.895], [0.123, 4.477, 11.128], [2.604, 0.574, 9.721], [1.35, 4.02, 5.752], [5.979, 8.615, 14.672], [0.034, 3.964, 6.736], [1.217, 1.359, 9.917], [3.639, 7.586, 14.986], [3.249, 5.728, 5.982], [6.077, 6.374, 8.59], [7.47, 6.648, 5.762], [10.192, 5.818, 10.261], [10.147, 1.525, 10.284], [3.808, 7.034, 6.746], [6.71, 1.174, 12.442], [2.128, 5.398, 16.828], [5.039, 7.69, 5.917], [4.71, 0.821, 17.042], [3.689, 5.913, 11.619], [6.593, 1.045, 10.839], [3.114, 0.38, 11.276], [6.568, 7.991, 10.907], [6.71, 7.757, 8.023], [0.316, 5.029, 7.927], [6.624, 10.186, 9.927], [4.472, 9.0, 14.92], [4.504, 6.445, 8.12], [2.979, 3.756, 7.823], [1.718, 4.185, 11.043], [3.736, 9.755, 13.666], [10.283, 4.85, 12.695], [4.164, 3.02, 8.647], [0.496, 5.174, 14.11], [8.626, 5.131, 16.462], [4.05, 3.232, 5.499], [2.147, 6.091, 9.412], [5.555, 2.891, 6.084], [8.933, 0.87, 13.136], [9.461, 0.794, 8.93], [3.743, 1.508, 9.055], [9.966, 0.881, 7.4], [5.424, 9.145, 10.464], [0.534, 10.145, 7.088], [2.902, 4.169, 6.232], [2.411, 9.718, 8.827], [6.319, 6.545, 10.174], [6.595, 4.036, 5.572], [7.861, 2.229, 12.998], [0.008, 2.388, 7.124], [4.357, 9.998, 16.163], [7.751, 9.023, 10.323], [6.696, 7.573, 12.448], [8.37, 7.61, 14.686], [0.559, 6.25, 8.938], [9.084, 4.483, 6.17], [6.945, 7.427, 14.069], [1.488, 8.949, 7.742], [4.149, 4.036, 9.929], [8.576, 0.774, 6.59], [6.12, 1.372, 5.909], [6.996, 5.216, 7.871], [7.029, 0.372, 6.845], [2.965, 5.106, 10.454], [2.605, 8.134, 6.856], [6.599, 0.377, 8.469], [6.583, 7.89, 6.398], [1.683, 1.82, 18.658], [2.92, 9.028, 20.823], [6.473, 5.542, 24.493], [1.554, 0.294, 22.687], [4.025, 3.744, 20.421], [2.665, 9.041, 22.969], [7.58, 10.386, 12.973], [9.331, 3.792, 22.488], [5.727, 7.367, 18.724], [1.922, 7.071, 15.904], [2.909, 7.444, 18.792], [9.465, 3.769, 20.413], [4.031, 2.044, 24.457], [1.46, 8.943, 19.018], [0.079, 0.29, 24.074], [4.084, 0.294, 22.493], [9.28, 2.043, 24.448], [2.668, 2.043, 22.978], [7.915, 5.541, 22.965], [9.278, 5.546, 24.444], [6.475, 9.037, 24.493], [0.214, 2.15, 20.099], [1.222, 2.042, 24.501], [5.33, 0.288, 24.078], [4.082, 3.791, 22.494], [0.162, 9.038, 20.566], [2.975, 1.945, 20.872], [6.801, 3.789, 22.686], [4.288, 7.364, 20.282], [5.328, 7.289, 24.071], [5.322, 5.396, 20.337], [5.329, 3.79, 24.079], [7.917, 2.041, 22.971], [8.065, 5.631, 20.836], [2.932, 5.569, 20.844], [1.552, 3.792, 22.688], [8.183, 7.138, 18.726], [5.391, 2.265, 19.972], [9.329, 7.29, 22.482], [6.801, 0.29, 22.684], [0.085, 5.469, 20.612], [0.724, 2.202, 16.931], [6.805, 2.223, 18.564], [0.076, 3.791, 24.076], [6.983, 9.017, 18.887], [2.665, 5.543, 22.971], [1.221, 5.544, 24.495], [9.333, 0.295, 22.486], [1.02, 8.584, 16.76], [4.079, 7.289, 22.487], [6.474, 2.038, 24.497], [4.192, 0.225, 20.34], [8.287, 2.019, 20.941], [8.487, 2.565, 16.737], [9.474, 0.376, 20.316], [5.451, 9.137, 20.46], [2.749, 0.113, 18.901], [2.684, 3.604, 18.921], [5.38, 0.188, 18.438], [0.076, 7.291, 24.068], [8.145, 9.073, 20.595], [1.548, 7.292, 22.676], [4.031, 9.039, 24.444], [7.915, 9.04, 22.963], [6.832, 5.583, 19.085], [8.052, 0.638, 18.812], [6.799, 7.291, 22.676], [1.223, 9.038, 24.493], [9.517, 7.227, 20.356], [9.28, 9.042, 24.439], [4.03, 5.544, 24.449], [6.017, 4.269, 17.728], [7.949, 3.784, 19.115], [6.287, 5.961, 14.451], [5.994, 1.772, 16.638], [0.218, 7.268, 18.699], [2.12, 5.158, 14.107], [1.637, 5.562, 19.025], [4.223, 5.685, 13.626], [3.6, 0.794, 12.893], [10.34, 4.224, 18.283], [2.621, 1.788, 13.728], [6.45, 3.956, 15.683], [9.694, 0.688, 14.499], [9.236, 7.435, 16.632], [0.138, 3.969, 15.178], [5.228, 1.485, 13.027], [9.688, 3.818, 16.764], [4.458, 3.946, 14.925], [9.502, 0.499, 16.69], [2.49, 3.355, 15.709], [8.162, 9.238, 17.169], [3.415, 1.79, 17.071], [0.201, 0.114, 18.56]]}, "structure_after_r2SCAN": {"cell_angstrom": [10.5, 10.5, 30.0], "elements": "O O Si O O O O Si Si O O Si O O O Si O O Si Si Si O O Si O O O Si O O Si Si O O O O O Si Si O O O Si Si O O Si O O Si O O O O O O O O O Si O Si Si O O O O Si Si O O Si Hf O O O Hf Hf O O O Hf O Hf O Hf Hf O O Hf Hf O O O O Hf O O O O Hf Hf O Hf Hf O O O O O O O O O Hf Hf Hf Hf O O O O O Hf O O Hf O O O O Hf O O O Hf Hf O O O Hf O O O O O O O O Gd Gd V O O Gd O Gd O O V O Gd Gd O O O", "tags": "1000101110101100011011011111001100111011010100010001010111100101000010001122121211112122222221222112121221121122111212221221111111121222112212211111111111111111111111", "positions_angstrom": [[9.864, 3.123, 10.504], [0.514, 7.755, 8.297], [7.578, 5.099, 6.336], [5.448, 2.96, 7.69], [9.79, 0.794, 11.67], [6.96, 9.418, 6.119], [0.574, 6.273, 14.964], [0.119, 4.459, 11.106], [2.61, 0.565, 9.712], [1.35, 4.02, 5.752], [6.044, 8.052, 14.646], [0.034, 3.964, 6.736], [1.233, 1.359, 9.918], [3.626, 7.203, 14.955], [3.249, 5.728, 5.982], [6.077, 6.374, 8.59], [7.47, 6.648, 5.762], [10.188, 5.815, 10.256], [10.159, 1.526, 10.266], [3.808, 7.034, 6.746], [6.789, 0.983, 12.468], [2.191, 5.018, 16.675], [5.039, 7.69, 5.917], [4.71, 0.382, 16.839], [3.671, 5.924, 11.573], [6.763, 1.007, 10.855], [3.14, 0.248, 11.221], [6.695, 7.957, 10.861], [6.71, 7.757, 8.023], [0.316, 5.029, 7.927], [6.727, 10.167, 9.914], [4.547, 8.545, 14.749], [4.504, 6.445, 8.12], [2.979, 3.756, 7.823], [1.708, 4.165, 10.945], [3.984, 9.239, 13.374], [10.298, 4.781, 12.679], [4.164, 3.02, 8.647], [0.638, 4.892, 14.076], [8.632, 4.694, 16.249], [4.05, 3.232, 5.499], [2.152, 6.103, 9.376], [5.555, 2.891, 6.084], [9.019, 0.683, 13.112], [9.461, 0.794, 8.93], [3.743, 1.508, 9.055], [9.966, 0.881, 7.4], [5.547, 9.143, 10.525], [0.534, 10.145, 7.088], [2.902, 4.169, 6.232], [2.411, 9.718, 8.827], [6.343, 6.522, 10.158], [6.595, 4.036, 5.572], [7.876, 2.026, 13.176], [0.008, 2.388, 7.124], [4.327, 9.599, 15.923], [7.858, 8.98, 10.208], [6.947, 7.488, 12.347], [8.517, 7.172, 14.504], [0.559, 6.25, 8.938], [9.084, 4.483, 6.17], [7.086, 7.003, 13.893], [1.488, 8.949, 7.742], [4.163, 4.039, 9.918], [8.576, 0.774, 6.59], [6.12, 1.372, 5.909], [6.996, 5.216, 7.871], [7.029, 0.372, 6.845], [2.957, 5.107, 10.416], [2.605, 8.134, 6.856], [6.599, 0.377, 8.469], [6.583, 7.89, 6.398], [1.686, 1.394, 18.547], [2.846, 8.514, 20.544], [6.4, 5.113, 24.23], [1.482, -0.135, 22.424], [4.032, 3.302, 20.182], [2.592, 8.612, 22.706], [7.685, 10.186, 12.915], [9.258, 3.363, 22.226], [5.669, 6.952, 18.458], [2.119, 6.899, 16.224], [2.847, 7.075, 18.322], [9.395, 3.357, 20.189], [3.958, 1.615, 24.195], [1.377, 8.58, 18.87], [0.006, -0.139, 23.812], [4.012, -0.135, 22.23], [9.207, 1.614, 24.186], [2.595, 1.614, 22.715], [7.842, 5.112, 22.702], [9.205, 5.117, 24.182], [6.402, 8.608, 24.231], [0.163, 1.776, 19.932], [1.149, 1.613, 24.238], [5.257, -0.141, 23.815], [4.009, 3.362, 22.231], [0.056, 8.606, 20.384], [2.923, 1.509, 20.614], [6.728, 3.36, 22.424], [4.232, 6.942, 19.984], [5.256, 6.86, 23.809], [5.258, 4.956, 19.997], [5.256, 3.361, 23.816], [7.844, 1.612, 22.708], [7.977, 5.211, 20.581], [2.921, 5.185, 20.594], [1.479, 3.363, 22.425], [8.135, 6.7, 18.5], [5.335, 1.806, 19.695], [9.256, 6.861, 22.219], [6.728, -0.139, 22.421], [-0.002, 5.063, 20.446], [0.704, 1.836, 16.844], [6.795, 1.806, 18.3], [0.004, 3.362, 23.814], [6.949, 8.582, 18.631], [2.592, 5.114, 22.709], [1.148, 5.115, 24.232], [9.26, -0.134, 22.224], [0.917, 8.424, 16.693], [4.006, 6.86, 22.225], [6.401, 1.609, 24.235], [4.19, -0.196, 20.095], [8.204, 1.594, 20.693], [8.494, 2.116, 16.528], [9.397, -0.02, 20.111], [5.364, 8.67, 20.232], [2.735, -0.327, 18.72], [2.698, 3.172, 18.708], [5.375, -0.294, 18.216], [0.004, 6.862, 23.806], [8.059, 8.664, 20.351], [1.475, 6.863, 22.414], [3.959, 8.61, 24.181], [7.842, 8.611, 22.701], [6.793, 5.143, 18.782], [8.045, 0.229, 18.563], [6.726, 6.862, 22.413], [1.15, 8.609, 24.231], [9.44, 6.794, 20.134], [9.208, 8.613, 24.176], [3.957, 5.115, 24.186], [6.071, 3.824, 17.404], [7.878, 3.357, 18.911], [6.444, 5.499, 14.077], [6.002, 1.297, 16.406], [0.217, 6.847, 18.522], [2.19, 4.544, 13.853], [1.572, 5.076, 18.867], [4.215, 5.359, 13.546], [3.704, 0.385, 12.85], [10.268, 3.845, 18.145], [2.713, 1.209, 13.857], [6.605, 3.445, 15.311], [9.883, 0.389, 14.382], [9.31, 6.999, 16.476], [0.189, 3.624, 15.055], [5.285, 1.175, 13.022], [9.707, 3.377, 16.586], [4.543, 3.55, 14.757], [9.571, 0.027, 16.531], [2.56, 3.002, 15.623], [8.131, 8.795, 16.976], [3.428, 1.342, 16.954], [0.205, -0.243, 18.483]]}, "run_times": ["melt and quench of 2 cells with the learned potential PET-MAD, 64 runs (166 atoms): 2,123 to 7,068 s each on 4 vCPUs (AMD EPYC, Intel Xeon).", "r²SCAN relaxation in VASP, 128 runs (166 atoms): 1,186 to 7,533 s each on 16 vCPUs (AMD EPYC, Intel Xeon).", "HSE06 single point in VASP, 4 runs (166 atoms): 1,596 to 2,105 s each on 16 vCPUs (AMD EPYC)."]}